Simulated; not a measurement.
{"formula": "Ag5Sb", "space_group": "Cmmm", "property": "Bader charges", "method": {"name": "r²SCAN, with Bader's analysis of the density", "program": "our DFT code", "known_error": "In our tests on over 100 crystals, our DFT code's and VASP's mean charges of an element differed by 0.01 e in the median, and by about 0.3 e at most, in perchlorates, where our DFT code's match a calculation with all the electrons."}, "notes": ["A Bader charge is not an oxidation state: in a salt it's usually smaller, and in an alloy it also counts how the atoms share the space.", "Our own script averages the atoms' charges, and gives any maximum of the density on a bond between two like atoms of a non-metal or metalloid to those atoms.", "Electrons between the atoms, as in an electride, count as an atom's unless the density has a maximum there.", "The values leave out spin–orbit coupling."], "structure": {"cell": {"a": 4.179, "b": 12.781, "c": 4.188}, "sites": [["Ag", "2a", 0, 0, 0], ["Ag", "4i", 0, 0.3279, 0], ["Ag", "4j", 0, 0.1703, 0.5], ["Sb", "2c", 0.5, 0, 0.5]], "relaxed_in": "r²SCAN", "starting_structure": "a calculated one from the Alexandria database"}, "values": {"mean_charges_e": {"Ag": 0.01, "Sb": -0.03}, "mean_basin_volumes_Å3": {"Ag": 17.8, "Sb": 22.9}}, "ground_state": {"method": "r²SCAN", "program": "our DFT code", "energy_above_hull_meV_per_atom": 37, "magnetic_order": "none"}, "run_times": {"this_property": ["Our DFT code, r²SCAN single point with Bader charges (6 atoms, 768 k-points): 45 s on 4 vCPUs (Intel Xeon)."]}}